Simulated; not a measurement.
{"formula": "TiVWCr", "space_group": "F-43m", "property": "magnetic moments under pressure", "method": {"name": "r²SCAN, from cells of slightly less and more volume with the shape and atoms relaxed, at 0 K", "program": "dft", "known_error": "In our tests of r²SCAN on three strongly magnetic metals, the net moment's fall with pressure was within 12% of the measured one in two of them, but three times too small in YFe₂, and in 29 crystals whose d ln m/d ln V was 1 or more, another meta-GGA found no magnetic order in half, and typically differed by a factor of two in the rest."}, "notes": ["The values leave out spin–orbit coupling.", "The remaining notes are on the crystal's structure and ground state.", "r²SCAN puts the magnetic metals Cr, Fe and Co too low in energy beside many of their compounds, so one that has been made can seem unstable, most of all where that element is among its competing phases.", "r²SCAN can give a metal moments that are too large, or that the real one lacks, and can choose the wrong order."], "caution": "The crystal's structure or ground state is in some doubt; see the notes after the results.", "structure": {"cell": {"a": 6.119}, "sites": [["Ti", "4a", 0, 0, 0], ["V", "4c", 0.25, 0.25, 0.25], ["W", "4b", 0.5, 0.5, 0.5], ["Cr", "4d", 0.75, 0.75, 0.75]], "relaxed_in": "r²SCAN", "starting_structure": "a calculated one from the Alexandria database"}, "values": {"log_moment_slope_with_log_volume": 5.02, "hydrostatic_bulk_modulus_GPa": 182}, "ground_state": {"method": "r²SCAN", "program": "dft", "energy_above_hull_meV_per_atom": 100, "magnetic_order": "antiferromagnetic"}, "notes_on_the_results": {"notes": ["With 2% less and more volume (steps of 0.02 in ln V), and the shape and atoms relaxed, in the same magnetic order, the pressure changes by +3.84 and −3.45 GPa, which is a bulk modulus of 182 GPa.", "The integral of the spin density's size, which is 0.71 μB per atom, changes by −9.64% when squeezed and by +10.46% when stretched, so d ln m/d ln V is 5.02.", "The remaining notes are on the crystal's structure and ground state.", "In its magnetic order, a distortion strains the crystal by up to 0.9% and shifts atoms by up to 0.02 Å, which is averaged out in the structure that is given."]}, "run_times": {"this_property": ["r²SCAN relaxation in a fixed cell, 5 runs (8 atoms, 864 k-points, spin-polarised): from 24 s (2 steps) to 46 s (3 steps) on 16 vCPUs, summing to 2.8 min."]}}